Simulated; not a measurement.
{"formula": "Ag2Ga2TeS3", "space_group": "C2", "property": "point defect", "of": {"defect": "interstitial H"}, "method": {"name": "HSE06 supercell at one k-point, with the atoms held where r²SCAN left them after a search in PBEsol, and corrected for its size", "program": "VASP 6.6.1, with our DFT code for the band gap and the permittivities, and pydefect 0.10.1 for the correction", "known_error": "Hydrogen's levels were 0.09 eV from measured ones on average in eight semiconductors."}, "notes": ["Charges from +1 to −1 were calculated, in a supercell of 48 atoms whose images lie 10.7 Å apart. There, at one mean-value k-point, away from Γ, VASP relaxed 13 defect structures with PBEsol, and then, with r²SCAN, the best at each charge that the defect held. A relaxation stops, often at its first step in the second functional, once it is predicted to gain under 4 meV more in the first or 8 meV in the second, and that gain is counted. One that runs out of steps may have up to 50 meV left. The size correction (after Kumagai and Oba) uses a static permittivity of 9.7 to 10.4 by axis.", "Only its likeliest places were calculated, so a lower one may have been missed. Only the nearest neighbours are listed, so longer bonds may be left out.", "The remaining notes are on the crystal's structure and ground state.", "r²SCAN puts Cu's and Ag's filled d levels too high, so such a compound's gap is typically 0.6 to 1.1 eV too narrow, and can close."], "structure": {"cell": {"a": 12.124, "b": 5.797, "c": 6.044, "beta": 117.53}, "sites": [["Ag", "4c", 0.143, 0, 0.8735], ["Ga", "4c", 0.1292, 0.4557, 0.3928], ["Te", "2a", 0, 0.703, 0], ["S", "2b", 0, 0.2462, 0.5], ["S", "4c", 0.2492, 0.7123, 0.7033]], "relaxed_in": "r²SCAN", "starting_structure": "a calculated one, made by putting other elements into a structure from the Materials Project or the Crystallography Open Database and relaxing it with the learned potential PET-OMat"}, "values": {"host_band_gap_eV": 1.92, "stable_charges": [1, -1], "transition_levels": [{"charges": "+1/-1", "above_valence_band_eV": 1.59, "below_conduction_band_eV": 0.33}]}, "ground_state": {"method": "r²SCAN", "program": "our DFT code", "energy_above_hull_meV_per_atom": 25, "magnetic_order": "none"}, "notes_on_the_results": {"notes": ["VASP then ran HSE06 on three of the defect's structures and on the perfect cell, with the atoms held. Those are the states that were stable in r²SCAN or might become so, and the hybrid hasn't tested any other charge. The valence-band top is the perfect cell's highest level, moved by r²SCAN's step from its k-point to the true top, and the gap of 1.9 eV is HSE06's by our DFT code. These values leave out spin–orbit coupling, which narrows the ground state's gap by 0.02 eV.", "As the Fermi level rises through the gap, the defect's charge goes from +1 to −1. (+1/−1) lies 1.59 eV above the valence-band top and 0.33 eV below the conduction-band bottom. It takes more than one electron at once (negative U), and there the charge 0 lies 0.31 eV higher by a hydrogen-like estimate.", "Counting from the valence-band top, the study from r²SCAN's energies, in the same gap, has (+1/−1) at 1.46 eV.", "At a charge of +1, it has 1 S at 1.37 Å, and one Ag atom has moved 0.9 Å away from it. At a charge of −1, it has 1 Ga at 1.58 Å and 1 Ag at 2.05 Å."]}, "run_times": {"this_property": ["Our DFT code, r²SCAN single point (8 atoms, 60 k-points): 7 s on 4 vCPUs (Intel Xeon).", "Our DFT code, HSE06 single point with band energies (8 atoms, 75 k-points, bands at 3 k-points): 1.9 min on 16 vCPUs (Intel Xeon).", "Our DFT code, r²SCAN single point with band energies (8 atoms, 5×5×5 k-mesh, bands at 4 k-points): 16 s on 4 vCPUs (Intel Xeon).", "Our DFT code, r²SCAN DFPT Γ-point phonons, permittivity and Born charges with their ground state (8 atoms, 120 k-points, 8×8×8 k-mesh for the density and further k-points of its own for the field's response): 99 s on 16 vCPUs (AMD EPYC).", "pydefect, finite-size charge corrections, 21 runs: 2 to 4 s each on 4 vCPUs, summing to 59 s.", "Its runs, timed or not, include those on the perfect crystal, and the semilocal search for the defect's structures."]}}